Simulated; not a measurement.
{"formula": "K2NiP2", "space_group": "Cmcm", "property": "effective masses", "method": {"name": "r²SCAN without spin–orbit coupling or phonons, as the bare bands' conductivity masses, averaged over each edge's carriers at 300 K", "program": "The DFT code and BoltzTraP2 26.3.1", "known_error": "We have no test on the edges of a gap that may lie between d levels, whose masses depend strongly on the functional."}, "notes": ["A carrier's mass is the harmonic mean over directions.", "The distance to the next band is the least at one k-point, among the states within 0.1 eV of the edge.", "Values are capped at 50 mₑ. A heavier mass is only rough, and the interpolation's noise can make it far too light.", "Coordinates of k are in the reciprocal axes of the conventional cell."], "caution": "Some of these results are doubtful; see the notes after them.", "structure": {"cell": {"a": 6.407, "b": 13.724, "c": 5.55}, "sites": [["K", "4c", 0, 0.2125, 0.25], ["K", "4c", 0, 0.5843, 0.25], ["Ni", "4a", 0, 0, 0], ["P", "8g", 0.1698, 0.8998, 0.25]], "relaxed_in": "r²SCAN", "starting_structure": "a measured one from the Crystallography Open Database"}, "values": {"electron_mass_mₑ": 1.5, "electron_masses_by_direction_mₑ": {"along a": 0.65, "along c": 3.4, "along b": 5.6}, "electron_density_of_states_mass_mₑ": 4.6, "effective_density_of_conduction_states_at_300_K_per_cm3": 2.5e+20, "conduction_bottom_at": "near k = (0.55, 0, 0.32)", "distance_to_the_next_conduction_band_eV": 0.0, "hole_mass_mₑ": 1.2, "hole_masses_by_direction_mₑ": {"along c": 0.39, "along b": "over 50", "along a": "over 50"}, "hole_density_of_states_mass_mₑ": 7.1, "effective_density_of_valence_states_at_300_K_per_cm3": 4.7e+20, "valence_top_at": "zone-boundary point k = (0, 1, 0)", "distance_to_the_next_valence_band_eV": 0.68}, "ground_state": {"method": "r²SCAN", "program": "dft", "energy_above_hull_meV_per_atom": 0, "magnetic_order": "none"}, "notes_on_the_results": {"notes": ["Holes, whose edge lies at the zone-boundary point k = (0, 1, 0): 0.39 mₑ along c, 190 along b and 510 along a, with a harmonic mean of 1.17. Their density-of-states mass, with all bands and valleys, is 7.10 mₑ. At the edge's own wavevector, the next band lies 0.97 eV lower. Among the states within 0.1 eV of the edge, that vertical distance falls to about 0.68 eV.", "HSE06 puts the conduction bottom at zone-boundary point k = (0.5, 0.5, 0), so the electrons' masses may differ from these.", "The gap of these bands, 0.72 eV, is well under HSE06's with spin–orbit coupling, 1.85, but HSE06 can overstate the gaps of such compounds, so either may be the nearer.", "The remaining notes are on the crystal's structure and ground state.", "At its size, the gap in r²SCAN is typically 20 to 40% too narrow, by our tests, and can be under half the real one."]}, "run_times": {"this_property": ["r²SCAN single point with band energies, 2 runs (10 atoms, 90 k-points): 7 s (bands at 1 k-point) and 16 s (bands at 50 k-points) on 4 vCPUs.", "r²SCAN single point with band energies, 5 runs (10 atoms, 90 k-points): from 9 s (bands at 274 k-points) to 12 s (bands at 320 k-points) on 16 vCPUs (AMD EPYC), summing to 53 s.", "BoltzTraP2, band interpolation and Boltzmann transport (10 atoms, 5 bands, 732 irreducible k-points): 19 s on 4 vCPUs (Intel Xeon).", "Together these used 17 vCPU-minutes."]}}